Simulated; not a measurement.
{"formula": "K3TlCe2S6", "space_group": "C2/m", "property": "relaxed structure and formation energy", "method": {"name": "r²SCAN+rVV10", "program": "dft", "known_error": "On compounds with a large volume per atom in our tests, it missed measured formation enthalpies by 0.06 eV per atom and volumes by 1.7% on average. Its competing phases and elements may have used any of our builds. Put on one zero, their energies agreed within 0.13 meV per atom in nine of ten, but about one magnetic run in fifty ended in another state."}, "notes": ["A learned potential took the relaxation's first steps, and DFT finished it. No distortion of lower symmetry was looked for, except any that an order of spins or orbitals brings, so the crystal may be unstable against one.", "The values with spin–orbit coupling rest on a further run, with no atom moved. All the others leave it out.", "The hull is built from a list of measured and predicted phases of these elements, in the same method. Most of those were relaxed by a learned potential and then loosely by DFT, which in a few left the potential's cell as it was.", "Without spin–orbit coupling, which lowers free atoms of Tl, Pb, Bi and Po, the cohesive energy is too high.", "A label such as K1 counts that element's sites, in the structure's order.", "The formation energy is relative to bcc K, hcp Tl, fcc Ce and orthorhombic S₈.", "Our list of phases has no other structure of this formula, so none was compared.", "r²SCAN leaves the 4f electron of trivalent Ce at the Fermi level, which can make an insulator a metal. A partly filled 4f shell has several states in r²SCAN, and a calculation can end in one that is up to 0.1 eV per atom above the lowest.", "With spin–orbit coupling a gap in r²SCAN+rVV10 is usually too narrow, so it needn't be nearer the real one than the gap without."], "caution": "Some of these results are doubtful; see the notes after them.", "structure": {"cell": {"a": 18.623, "b": 4.172, "c": 8.789, "beta": 103.11}, "sites": [["K", "2a", 0, 0, 0], ["K", "4i", 0.3475, 0, 0.6611], ["Tl", "2c", 0, 0, 0.5], ["Ce", "4i", 0.332, 0, 0.1668], ["S", "4i", 0.1752, 0, 0.6338], ["S", "4i", 0.1772, 0, 0.0554], ["S", "4i", 0.4736, 0, 0.2355]], "relaxed_in": "r²SCAN+rVV10", "before_relaxation": {"source": "a calculated one from the Alexandria database", "space_group": "C2/m", "cell": {"a": 18.886, "b": 4.217, "c": 8.928, "beta": 103.66}, "sites": [["K", "2a", 0, 0, 0], ["K", "4i", 0.3462, 0, 0.6605], ["Tl", "2c", 0, 0, 0.5], ["Ce", "4i", 0.3319, 0, 0.1659], ["S", "4i", 0.1749, 0, 0.6376], ["S", "4i", 0.1784, 0, 0.0524], ["S", "4i", 0.4728, 0, 0.2348]]}}, "values": {"formation_energy_eV_per_atom": -1.67, "energy_above_hull_meV_per_atom": 37, "cohesive_energy_eV_per_atom": 4.36, "band_gap_eV": 0.45, "gap_is_direct": false, "least_direct_gap_eV": 0.46, "density_g_per_cm3": 3.97, "volume_Å3_per_atom": 27.71, "magnetic_order": "none", "formation_energy_with_spin_orbit_eV_per_atom": -1.661, "band_gap_with_spin_orbit_eV": 0.31, "least_direct_gap_with_spin_orbit_eV": 0.39, "dimensions_of_bonding": 3, "is_polar": false, "nearest_neighbours_Å": {"Ce–S": 2.57, "K–S": 3.06, "Tl–S": 3.08}, "neighbours": {"K1": "6 S (4 at 3.06 and 2 at 3.22 Å) [KS₆ octahedron, angles 78 to 102°]", "K2": "6 S at 3.16 to 3.36 Å [KS₆ octahedron, angles 75 to 100°]", "Tl": "6 S (4 at 3.08 and 2 at 3.21 Å) [TlS₆ octahedron, angles 75 to 105°]", "Ce": "6 S at 2.57 to 2.84 Å [CeS₆ octahedron, uneven bonds, angles 82 to 99°]", "S1": "2 Ce at 2.75 Å (99° apart), 3 K (1 at 3.16 and 2 at 3.28 Å) and 1 Tl at 3.21 Å", "S2": "3 Ce (1 at 2.83 and 2 at 2.84 Å) and 3 K (1 at 3.22 and 2 at 3.36 Å)", "S3": "1 Ce at 2.57 Å, 3 K (2 at 3.06 and 1 at 3.25 Å) and 2 Tl at 3.08 Å"}, "lowest_mixture_of_other_formulas": [{"formula": "K2CeS3", "space_group": "C2/m", "share_of_atoms": 0.667, "formation_energy_eV_per_atom": -1.848, "structure_is_from": "Alexandria"}, {"formula": "Tl4CeS4", "space_group": "C2/m", "share_of_atoms": 0.188, "formation_energy_eV_per_atom": -1.008, "structure_is_from": "Alexandria"}, {"formula": "KCeS2", "space_group": "R-3m", "share_of_atoms": 0.083, "formation_energy_eV_per_atom": -2.144, "structure_is_from": "the Materials Project"}, {"formula": "KCe2S6", "space_group": "Immm", "share_of_atoms": 0.062, "formation_energy_eV_per_atom": -1.72, "structure_is_by_analogy": true}], "energy_above_that_mixture_meV_per_atom": 37}, "notes_on_the_results": {"notes": ["With a gap as narrow as this crystal's, r²SCAN+rVV10 can put the wrong valley lowest, as it does in Ge.", "Through its 6 S, Tl shares edges with 2 Tl and 4 Ce. Through its 6 S, Ce shares edges with 2 Tl and 4 Ce. That count leaves out K.", "No moments survive from a start with parallel spins.", "The band gap is indirect, from the zone-boundary point k = (0, 0, 0.5) to the zone-boundary point k = (0.5, 0.5, −0.5). The least direct gap lies at the zone-boundary point k = (0, 0, 0.5). Here k is in the reciprocal axes of the conventional cell.", "Spin–orbit coupling changes the gap by at most a third, and on average narrows the direct gaps by under a third of the least one, so the bands are taken not to be inverted by it.", "In r²SCAN+rVV10, a gap as narrow as this crystal's is often half the real one, or less.", "Its Ce comes out tetravalent, with no moment, which is doubtful in a compound without N, O, F or Cl: in our tests Ce was trivalent in all 30 such compounds that had a gap and a measured structure, though most of their formulas ask for that. So the real crystal, if it exists, may have moments on Ce, and then a narrower gap or none, whatever the method's usual error."]}, "run_times": {"relaxation_and_ground_state": ["The learned potential PET-MAD, first guess at the structure, which DFT may not use (12 atoms): 7 s on 4 vCPUs (AMD EPYC).", "r²SCAN+rVV10 single point, 2 runs (12 atoms, 36 k-points): 8 s and 14 s (spin-polarised) on 4 vCPUs (Intel Xeon).", "r²SCAN+rVV10 single point (12 atoms, 160 k-points): 21 s on 16 vCPUs (Intel Xeon).", "r²SCAN+rVV10 relaxation, 2 runs (12 atoms): 6 s (135 k-points, 2 steps) and 10 s (60 k-points, 9 steps) on 16 vCPUs (AMD EPYC).", "r²SCAN+rVV10 single point with band energies, 2 runs (12 atoms, 80 k-points): 5 s (bands at 39 k-points) and 8 s (bands at 148 k-points) on 16 vCPUs (AMD EPYC).", "r²SCAN+rVV10+SOC single point with band energies, 2 runs (12 atoms, 36 k-points): 5 s (bands at 13 k-points) and 18 s (with a search for the band edges over many further k-points) on 16 vCPUs.", "Together these used 21 vCPU-minutes."]}}